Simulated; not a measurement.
{"film": "amorphous InGaZnO₄ (cooled at 3 K/ps)", "defect": "an oxygen vacancy", "method": "Plane-wave PAW DFT in VASP 6.6.1, with the potentials In_d, Ga_d_GW, Zn, O and H, at 450 eV, in a periodic amorphous cell of about 72 metal atoms, made self-consistent at the one k-point (¼, ¼, ¼). Each run begins with a rough one in PBEsol, which in a charged cell gives a BRMIX warning, as it starts from neutral atoms. Every run is a single point at a structure that r²SCAN relaxed in our DFT code, in a cell that a learned potential had quenched. A defect's structure is a minimum from a search about one site. It needn't be the lowest there, nor its charge the stable one. The cell has one defect for about 100 O, and a uniform background cancels any charge. Its O are matched to the perfect film's by the least movement, which also names any vacant site, and a distance from the defect is from the nearest of that site and its H. The O K edge is the absorption of X-rays by one O's 1s electron, in the dipole approximation, as the mean of three polarisations. The cell is made self-consistent, without spin, with a whole 1s electron or half of one taken from that O and from the cell, in the meta-GGA r²SCAN or LAK. With that density held, the empty levels are found at four special k-points. A line's energy is its level, plus the cost in total energy of the whole hole in the same functional, plus one constant for each method, which puts crystalline ZnO's highest peak at 537.6 eV, the median of seven published spectra, which span 1.1 eV. Lines are Gaussians, 1 eV wide at half height, and there are no vibrations or excitations of a second electron. Everything is for 528 to 548 eV. The edge is where the cross-section first reaches 0.25 Mb, the mean energy is weighted by it, and a peak is a maximum that stands out by 3% of the highest. An initial-state shift is the depth of r²SCAN's 1s level with no hole, less the mean in the perfect cell. For that, the levels of the half of the atoms that lie furthest from the defect are aligned with the perfect cell's. The O is the hydroxyl's, or at a vacancy the one within 4 Å whose level the vacancy changes most, up or down. It's compared with the O at the same site of the perfect film. A film's spectrum would be the mean over all its O. The initial-state shifts aren't corrected for the charged defect's periodic images or background. In, Ga and Zn count as bonded to O within 2.65, 2.35 and 2.5 Å, and to H within 2.45, 2.2 and 2.25, and H to O within 1.3.", "film's_making": "The film is modelled by 8 cubic, periodic and stoichiometric cells of 168 atoms, with no surface and no hydrogen of their own. A learned potential cooled each from a melt, at 3 K/ps from 1,900 to 700 K, at no pressure. r²SCAN relaxed the cells to zero pressure, though a cube keeps a shear stress of about 1 GPa, and aged them: it put a vacancy (neutral, and +2) or a proton at each O, or a hydride beside each metal atom, relaxed, undid that and relaxed again, and kept any form that was over 0.04 eV lower with no O–O or metal–metal bond. A wider search can still find lower ones. A sputtered or ALD film isn't made so, and its structure may differ.", "known_errors": "At three sites in r²SCAN with a whole hole, a 3×3×3 mesh in place of the four k-points changed the cross-section by 1% on average, and moved the edge and peaks by at most 0.1 eV, though a faint peak can come or go. No larger cell was tried, and no second code has repeated a spectrum.", "lab_check": "Six measured peaks of crystalline β-Ga₂O₃, In₂O₃ and Mg(OH)₂ were compared with our nearest ones. On the scale that we had fixed beforehand, from the highest peaks of ZnO and MgO, r²SCAN's with a whole hole were 1.0 eV off on average, or 30% of the peaks' spacing, which misses our bar of 15%. That matched different peaks of MgO, so after seeing the spectra we set the scale here on ZnO alone. On it the miss is 0.5 eV (15%) with a whole hole in either functional, which is no fresh test. Half a hole does as well on the oxides, but gives no separate first peak in the hydroxide. The heights weren't checked, and we found no measured spectrum of a film like these or of a defect.", "series": "O K edges: oxygen vacancies in amorphous InGaZnO₄ (cooled at 3 K/ps)", "cell": {"name": "cell 3, site 72", "atoms_with_no_defect": "In24 Ga24 Zn24 O96", "side_Å": 12.85, "film's_density_g/cm³": 5.88}, "charge": "+2", "metals_about_the_vacant_site_in_the_perfect_film": "InGaZn2", "atoms_within_4_Å_of_the_defect_or_described_below,_by_their_numbers_in_this_cell,_xyz_in_Å": "the vacant site: 0.00 0.00 0.00; Zn 51: 0.59 -0.95 -1.92; O 118: -1.99 -0.48 0.93; O 99: 2.12 -0.29 1.27; In 15: 0.47 -1.13 2.19; Ga 43: -0.17 2.41 1.15; O 107: 0.37 1.19 2.54; O 97: -1.55 2.44 0.02; Zn 69: -1.96 -2.21 0.12; O 149: -0.72 -2.42 -1.56; O 142: 2.27 -1.46 -1.29; O 125: -0.25 -2.97 1.16; O 136: 1.47 2.84 0.37; O 143: -0.16 -0.04 -3.35; In 3: -3.30 1.16 0.27; Ga 31: 3.32 -1.15 0.23; Zn 71: 2.54 1.33 2.34; O 77: -3.31 0.54 -1.74; In 17: -1.94 1.10 -3.14; O 88: -1.23 -1.54 3.33; Ga 46: -2.79 -0.52 2.65", "about_this_form": ["The film doesn't go back once this defect is undone, so its changes include a lasting rearrangement."], "O": "atom 149", "is": "the most changed O within 4 Å", "neighbours_(and_how_many_O_each_metal_has)": "Ga at 1.88 Å (4 O), Zn at 2.00 Å (3 O), Zn at 2.10 Å (4 O), In at 2.18 Å (5 O)", "from_the_defect_Å": 2.97, "in_the_perfect_film": "Ga at 1.83 Å (4 O), Zn at 1.93 Å (5 O), In at 2.05 Å (5 O)", "moved_from_there_Å": 0.09, "initial-state_shift_in_r²SCAN_eV": 0.95, "of_which_the_change_from_the_perfect_film_eV": 0.64, "absorption_in_the_perfect_film": {"cross-section_in_Mb_at_every_0.5_eV_from_528_eV": {"r²SCAN, whole hole": "0.00 0.00 0.00 0.00 0.00 0.01 0.04 0.11 0.21 0.39 0.59 0.64 0.72 0.89 1.12 1.26 1.19 0.99 0.78 0.68 0.64 0.63 0.63 0.57 0.50 0.43 0.36 0.36 0.41 0.40 0.33 0.27 0.27 0.30 0.35 0.37 0.35 0.31 0.30 0.31 0.34", "r²SCAN, half a hole": "0.00 0.00 0.00 0.00 0.00 0.02 0.06 0.14 0.25 0.39 0.47 0.50 0.56 0.75 1.04 1.27 1.36 1.22 1.06 0.97 0.88 0.85 0.85 0.79 0.69 0.54 0.47 0.51 0.53 0.47 0.39 0.35 0.34 0.37 0.41 0.41 0.36 0.34 0.34 0.37 0.39", "LAK, whole hole": "0.00 0.00 0.00 0.00 0.00 0.01 0.06 0.13 0.22 0.40 0.58 0.63 0.74 0.93 1.15 1.22 1.14 0.94 0.73 0.64 0.62 0.63 0.62 0.55 0.47 0.40 0.35 0.35 0.39 0.38 0.32 0.27 0.27 0.30 0.34 0.37 0.34 0.30 0.29 0.30 0.33"}, "peaks_in_eV_(and_Mb)": {"r²SCAN, whole hole": "535.5 (1.26), 542.1 (0.41), 545.5 (0.37)", "r²SCAN, half a hole": "535.9 (1.36), 541.9 (0.53), 545.2 (0.41)", "LAK, whole hole": "535.4 (1.22), 542.2 (0.40), 545.5 (0.37)"}, "edge_eV": {"r²SCAN, whole hole": 532.13, "r²SCAN, half a hole": 532.0, "LAK, whole hole": 532.11}, "mean_energy_eV": {"r²SCAN, whole hole": 538.38, "r²SCAN, half a hole": 538.7, "LAK, whole hole": 538.31}}, "absorption_with_the_defect": {"cross-section_in_Mb_at_every_0.5_eV_from_528_eV": {"r²SCAN, whole hole": "0.00 0.00 0.00 0.00 0.00 0.00 0.00 0.03 0.09 0.29 0.66 0.89 0.88 0.86 0.96 1.06 0.98 0.93 0.92 1.02 1.05 0.89 0.76 0.61 0.45 0.39 0.44 0.45 0.39 0.36 0.34 0.33 0.29 0.27 0.28 0.30 0.29 0.27 0.27 0.29 0.32", "r²SCAN, half a hole": "0.00 0.00 0.00 0.00 0.00 0.00 0.02 0.06 0.17 0.38 0.61 0.69 0.69 0.76 0.99 1.09 1.05 0.99 1.04 1.24 1.33 1.28 1.10 0.80 0.62 0.62 0.62 0.58 0.53 0.49 0.46 0.40 0.35 0.34 0.36 0.34 0.32 0.30 0.32 0.34 0.36", "LAK, whole hole": "0.00 0.00 0.00 0.00 0.00 0.00 0.01 0.03 0.12 0.38 0.72 0.83 0.80 0.82 0.94 1.03 0.98 0.95 0.95 0.99 0.94 0.82 0.72 0.58 0.42 0.37 0.42 0.43 0.38 0.36 0.34 0.33 0.28 0.26 0.28 0.30 0.29 0.26 0.26 0.28 0.31"}, "peaks_in_eV_(and_Mb)": {"r²SCAN, whole hole": "533.6 (0.90), 535.5 (1.06), 537.8 (1.07), 541.2 (0.46), 545.5 (0.30)", "r²SCAN, half a hole": "535.5 (1.09), 538.0 (1.33)", "LAK, whole hole": "533.4 (0.83), 535.5 (1.03), 537.5 (0.99), 541.2 (0.44), 545.5 (0.30)"}, "edge_eV": {"r²SCAN, whole hole": 532.42, "r²SCAN, half a hole": 532.23, "LAK, whole hole": 532.3}, "mean_energy_eV": {"r²SCAN, whole hole": 538.34, "r²SCAN, half a hole": 538.69, "LAK, whole hole": 538.3}}, "change_from_the_perfect_film_eV": {"edge": {"r²SCAN, whole hole": 0.29, "r²SCAN, half a hole": 0.22, "LAK, whole hole": 0.2}, "mean energy": {"r²SCAN, whole hole": -0.04, "r²SCAN, half a hole": -0.01, "LAK, whole hole": -0.01}}, "run_times": ["r²SCAN ground state, with core levels and field gradients, in VASP, 2 runs (167 to 168 atoms): 439 to 847 s each on 16 vCPUs (AMD EPYC, Intel Xeon).", "r²SCAN single point with a core hole, and its absorption at that density, in VASP, 2 runs (167 to 168 atoms): 1,879 to 2,076 s each on 16 vCPUs (AMD EPYC).", "r²SCAN single point with half a core hole, and its absorption at that density, in VASP, 2 runs (167 to 168 atoms): 2,028 to 2,674 s each on 16 vCPUs (AMD EPYC).", "LAK single point with a core hole, and its absorption at that density, in VASP, 2 runs (167 to 168 atoms): 1,657 to 2,357 s each on 16 vCPUs (AMD EPYC).", "LAK ground state, with core levels and field gradients, in VASP, 2 runs (167 to 168 atoms): 542 to 971 s each on 16 vCPUs (AMD EPYC, Intel Xeon)."]}